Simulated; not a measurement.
{"formula": "YSc2AuC", "space_group": "P4/mmm", "property": "orbital make-up of the electronic states", "method": {"name": "r²SCAN, with Löwdin's projections of the states", "program": "our DFT code", "known_error": "In our tests on 61 crystals, our DFT code and VASP agreed within 0.05 eV on a centre and 1 point on a share nine times in ten, but another choice of orbitals often changes a share by 10 to 60% of itself, and typically moves a centre by 0.1 eV, or by 0.3 for an early metal's d and 0.7 for a metal's p."}, "notes": ["Our DFT code projects the states on free atoms' orbitals, made orthogonal by Löwdin's method, and our own script averages over energy, so counts and shares are approximate.", "A shell's centre is the mean energy of the middle 80% of its filled states, over all its element's atoms, and its marks are the means around their 10% and 90% points. Its count includes its share of the bonds, so a formally empty shell has one too.", "Energies are from the Fermi level, and states are counted down to −12 eV, or −17 for Y 4d, Sc 3d and C 2p. A shell may have gaps between its marks, so its centre is a mean and needn't be a level. Weight in a distant band can pull a mark far out, and the centre too.", "Densities of states are of both spins, and are converged to about 5%, except beside narrow peaks and in dips. Those at the Fermi level are averaged over about 0.1 eV, so beside a steep edge they take in its tail.", "The rest of the states lies in shells that aren't named, such as most elements' outer s, or in no orbital, as between the atoms. Most metals' empty p shells aren't projected on, so their neighbours' counts and shares take in part of that weight.", "The d shells of Y and Sc are wide enough to take in part of the neighbours' states, so their weight in the filled states and at the Fermi level can be too high.", "These states are calculated without spin–orbit coupling, which would split Au 5d."], "structure": {"cell": {"a": 4.44, "c": 4.944}, "sites": [["Y", "1a", 0, 0, 0], ["Sc", "2e", 0, 0.5, 0.5], ["Au", "1c", 0.5, 0.5, 0], ["C", "1b", 0, 0, 0.5]], "relaxed_in": "r²SCAN", "starting_structure": "a calculated one from the Alexandria database"}, "values": {"filled_shells": {"Y 4d": {"electrons_per_atom": 2.1, "centre_eV": -2.35, "lower_mark_eV": null, "upper_mark_eV": -0.3}, "Sc 3d": {"electrons_per_atom": 1.7, "centre_eV": -2.02, "lower_mark_eV": null, "upper_mark_eV": -0.4}, "Au 5d": {"electrons_per_atom": 9.6, "centre_eV": -4.59, "lower_mark_eV": -4.9, "upper_mark_eV": -4.2}, "C 2p": {"electrons_per_atom": 3.5, "centre_eV": -2.4, "lower_mark_eV": -3.8, "upper_mark_eV": -1.3}}, "states_at_the_fermi_level_per_eV_per_atom": 0.57, "mean_states_per_eV_per_atom_in_ranges_from_the_fermi_level": {"−1.5 to 0 eV": 0.6, "−0.3 to 0 eV": 0.44, "0 to 0.3 eV": 1.1, "0 to 1.5 eV": 0.7}, "shares_at_the_fermi_level_percent": {"Sc 3d": 38, "Y 4d": 31, "Au 5d": 3, "C 2p": 2, "the rest": 28}, "states_at_the_fermi_level_per_eV_per_atom_of_its_element": {"Y 4d": 0.87, "Sc 3d": 0.54, "Au 5d": 0.075, "C 2p": 0.048}}, "ground_state": {"method": "r²SCAN", "program": "our DFT code", "energy_above_hull_meV_per_atom": 57, "magnetic_order": "none"}, "notes_on_the_results": {"notes": ["Part of Y 4d lies far down, among the s bands, which pull its lower mark down to −6.3 eV, so that isn't given as a value.", "Part of Sc 3d lies far down, among the s bands, which pull its lower mark down to −6.1 eV, so that isn't given as a value.", "Within 1.5 eV of the Fermi level the density of states, per eV and atom and averaged over about 0.1 eV, is highest (1.24) at +0.15 eV. It stays above half of that from +0.03 to +0.38 eV. Within 1.5 eV of the Fermi level it is lowest (0.29) at +0.60 eV."]}, "run_times": {"this_property": ["Our DFT code, r²SCAN single point with density of states (5 atoms, 448 k-points, 2,925-point k-mesh for the density of states): 21 s on 4 vCPUs (AMD EPYC)."]}}